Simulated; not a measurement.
{"material": "Si₀.₂₈₁₂₅Ge₀.₇₁₈₇₅/Si₀.₅₆₂₅Ge₀.₄₃₇₅ on Si(001)", "family": "junctions of silicon, germanium and tin", "design": {"substrate": "Si", "face": "001", "first": "Si0.28125Ge0.71875", "second": "Si0.5625Ge0.4375"}, "junction": "Si₀.₂₈₁₂₅Ge₀.₇₁₈₇₅/Si₀.₅₆₂₅Ge₀.₄₃₇₅ on Si(001)", "substrate": "Si", "face": "001", "method": "VASP. Each layer is strained to the substrate's lattice and relaxed in r²SCAN+rVV10. Its band edges are HSE06's, plus the shift that spin–orbit coupling gives the valence edge in r²SCAN. A superlattice of the two, relaxed in r²SCAN, lines them up. An alloy's conduction edge is the centre of its lowest unfolded valley. Its valence edge comes from the centre of its cell's three top levels, split again by the standard three-band formula, with its parents' calculated splitting under this strain and the cell's own strength of spin–orbit coupling.", "check_against_measurements": {"summary": "Against 19 measured junctions on (001), the barrier for holes missed by 0.10 eV on average, which passed narrowly. Most were measured by only one laboratory each, 17 have pure silicon as one side, and only three differ in tin, by up to 10%. The four barriers for electrons all join silicon to alloys with at most 35% germanium, so those in germanium-rich or tin alloys are unchecked, as are junctions of germanium with its tin alloys, the (110) face and the gaps.", "properties": {"barrier for holes": {"bar": "met", "least_change_taken_as_resolved": "0.2 eV"}, "barrier for electrons": {"bar": "missed, with only four measured junctions against the six needed, though those were 0.05 eV off on average", "least_change_taken_as_resolved": "0.2 eV"}}}, "limits": "The atoms are at rest and the interfaces abrupt. Each layer is taken as coherent and uniform, whether or not it could be grown so. This method's gaps are mostly too small, by up to about 0.3 eV in cubic III–V compounds, 0.5 in cubic II–VI ones and 0.9 in ZnO, so it can close a narrow gap that is really open. Against the centre of the top levels in cells of 256 atoms, in r²SCAN without spin–orbit coupling, an alloy's valence edge was mostly within 0.04 eV, but up to 0.12 too low in alloys of very unlike anions, whose highest, partly localised level lay up to 0.18 above it. The small cell also mixes the valleys, so the conduction edge can lie 0.3 eV above the cell's lowest level, and is then uncertain by about 0.1.", "definition": "A barrier is the step in energy that a carrier meets in passing from the first layer into the second, as the mean of the superlattice's two interfaces. For electrons it is the second layer's conduction edge less the first's, and for holes the first layer's valence edge less the second's.", "barriers_eV": {"HSE06": {"electrons": -0.112, "holes": 0.276}, "HSE06 with spin–orbit coupling": {"electrons": -0.112, "holes": 0.298}}, "alignment_as_calculated": "of type II, with electrons in the second layer and holes in the first, whose edges lie 0.52 eV apart, though its smaller barrier is near enough to zero for the method's error to change the type", "first_layer": {"material": "Si0.28125Ge0.71875", "cell": "one special quasirandom structure of 32 atoms", "unstrained_a_by_Vegards_law_A": 5.589, "mean_strain_in_plane_percent": -2.81, "strain_along_growth_axis_percent": 1.82, "mean_tensile_stress_in_plane_GPa": -4.6, "mean_bond_lengths_A": {"Ge–Ge": 2.412, "Si–Ge": 2.372, "Si–Si": 2.338}, "band_gap_eV": {"HSE06": 0.706, "HSE06 with spin–orbit coupling": 0.63}, "HSE06_valleys_above_conduction_edge_eV": {"Δ": [0.0, 0.0, 0.41], "X": [0.17, 0.14, 0.51], "L": [0.4, 0.41, 0.38, 0.4], "Γ": [1.32]}, "splitting_of_top_two_valence_bands_from_its_parents_under_this_strain_eV": 0.122, "small_cells_own_highest_level_above_the_valence_edge_eV": -0.002, "structure_before_relaxing": {"cell_A": [[7.682, 0.0, 0.0], [0.0, 7.682, 0.0], [0.0, 0.0, 11.481]], "symbols": ["Si", "Si", "Si", "Ge", "Ge", "Si", "Ge", "Ge", "Ge", "Ge", "Ge", "Si", "Ge", "Ge", "Ge", "Si", "Ge", "Si", "Ge", "Ge", "Ge", "Ge", "Ge", "Ge", "Si", "Ge", "Ge", "Ge", "Ge", "Ge", "Ge", "Si"], "positions_A": [[0.0, 0.0, 0.718], [1.92, 0.0, 2.153], [1.92, 1.92, 3.588], [0.0, 1.92, 5.023], [0.0, 0.0, 6.458], [1.92, 0.0, 7.893], [1.92, 1.92, 9.329], [0.0, 1.92, 10.764], [0.0, 3.841, 0.718], [1.92, 3.841, 2.153], [1.92, 5.762, 3.588], [0.0, 5.762, 5.023], [0.0, 3.841, 6.458], [1.92, 3.841, 7.893], [1.92, 5.762, 9.329], [0.0, 5.762, 10.764], [3.841, 0.0, 0.718], [5.762, 0.0, 2.153], [5.762, 1.92, 3.588], [3.841, 1.92, 5.023], [3.841, 0.0, 6.458], [5.762, 0.0, 7.893], [5.762, 1.92, 9.329], [3.841, 1.92, 10.764], [3.841, 3.841, 0.718], [5.762, 3.841, 2.153], [5.762, 5.762, 3.588], [3.841, 5.762, 5.023], [3.841, 3.841, 6.458], [5.762, 3.841, 7.893], [5.762, 5.762, 9.329], [3.841, 5.762, 10.764]]}, "structure_after_relaxing": {"cell_A": [[7.682, 0.0, 0.0], [0.0, 7.682, 0.0], [0.0, 0.0, 11.381]], "symbols": ["Si", "Si", "Si", "Ge", "Ge", "Si", "Ge", "Ge", "Ge", "Ge", "Ge", "Si", "Ge", "Ge", "Ge", "Si", "Ge", "Si", "Ge", "Ge", "Ge", "Ge", "Ge", "Ge", "Si", "Ge", "Ge", "Ge", "Ge", "Ge", "Ge", "Si"], "positions_A": [[0.006, -0.025, 0.741], [1.894, 0.012, 2.13], [1.919, 1.895, 3.512], [0.029, 1.912, 4.943], [0.029, -0.026, 6.401], [1.918, -0.013, 7.836], [1.916, 1.889, 9.237], [0.005, 1.88, 10.7], [0.009, 3.863, 0.689], [1.943, 3.827, 2.13], [1.894, 5.788, 3.547], [0.004, 5.77, 4.968], [0.004, 3.867, 6.366], [1.911, 3.853, 7.837], [1.92, 5.793, 9.287], [0.009, 5.797, 10.702], [3.837, -0.027, 0.746], [5.789, -0.012, 2.106], [5.762, 1.891, 3.513], [3.811, 1.905, 4.942], [3.81, 0.001, 6.424], [5.762, -0.009, 7.831], [5.766, 1.917, 9.26], [3.836, 1.935, 10.699], [3.831, 3.869, 0.696], [5.739, 3.854, 2.104], [5.789, 5.793, 3.551], [3.838, 5.776, 4.968], [3.838, 3.839, 6.391], [5.771, 3.851, 7.832], [5.762, 5.767, 9.312], [3.831, 5.751, 10.702]]}}, "second_layer": {"material": "Si0.5625Ge0.4375", "cell": "one special quasirandom structure of 32 atoms", "unstrained_a_by_Vegards_law_A": 5.527, "mean_strain_in_plane_percent": -1.72, "strain_along_growth_axis_percent": 0.99, "mean_tensile_stress_in_plane_GPa": -2.8, "mean_bond_lengths_A": {"Ge–Ge": 2.419, "Si–Ge": 2.378, "Si–Si": 2.341}, "band_gap_eV": {"HSE06": 0.871, "HSE06 with spin–orbit coupling": 0.816}, "HSE06_valleys_above_conduction_edge_eV": {"Δ": [0.0, 0.0, 0.23], "X": [0.14, 0.14, 0.33], "L": [0.69, 0.68, 0.69, 0.67], "Γ": [1.98]}, "splitting_of_top_two_valence_bands_from_its_parents_under_this_strain_eV": 0.082, "small_cells_own_highest_level_above_the_valence_edge_eV": 0.005, "structure_before_relaxing": {"cell_A": [[7.682, 0.0, 0.0], [0.0, 7.682, 0.0], [0.0, 0.0, 11.236]], "symbols": ["Si", "Si", "Ge", "Si", "Si", "Si", "Ge", "Si", "Ge", "Si", "Si", "Si", "Ge", "Ge", "Si", "Ge", "Si", "Si", "Si", "Si", "Si", "Ge", "Si", "Ge", "Ge", "Ge", "Si", "Ge", "Ge", "Ge", "Si", "Ge"], "positions_A": [[0.0, 0.0, 0.702], [1.92, 0.0, 2.107], [1.92, 1.92, 3.511], [0.0, 1.92, 4.916], [0.0, 0.0, 6.32], [1.92, 0.0, 7.724], [1.92, 1.92, 9.129], [0.0, 1.92, 10.533], [0.0, 3.841, 0.702], [1.92, 3.841, 2.107], [1.92, 5.762, 3.511], [0.0, 5.762, 4.916], [0.0, 3.841, 6.32], [1.92, 3.841, 7.724], [1.92, 5.762, 9.129], [0.0, 5.762, 10.533], [3.841, 0.0, 0.702], [5.762, 0.0, 2.107], [5.762, 1.92, 3.511], [3.841, 1.92, 4.916], [3.841, 0.0, 6.32], [5.762, 0.0, 7.724], [5.762, 1.92, 9.129], [3.841, 1.92, 10.533], [3.841, 3.841, 0.702], [5.762, 3.841, 2.107], [5.762, 5.762, 3.511], [3.841, 5.762, 4.916], [3.841, 3.841, 6.32], [5.762, 3.841, 7.724], [5.762, 5.762, 9.129], [3.841, 5.762, 10.533]]}, "structure_after_relaxing": {"cell_A": [[7.682, 0.0, 0.0], [0.0, 7.682, 0.0], [0.0, 0.0, 11.164]], "symbols": ["Si", "Si", "Ge", "Si", "Si", "Si", "Ge", "Si", "Ge", "Si", "Si", "Si", "Ge", "Ge", "Si", "Ge", "Si", "Si", "Si", "Si", "Si", "Ge", "Si", "Ge", "Ge", "Ge", "Si", "Ge", "Ge", "Ge", "Si", "Ge"], "positions_A": [[-0.007, 0.02, 0.723], [1.913, -0.016, 2.072], [1.921, 1.907, 3.488], [-0.015, 1.884, 4.88], [0.021, -0.007, 6.254], [1.914, -0.018, 7.632], [1.891, 1.875, 9.071], [-0.018, 1.884, 10.483], [0.02, 3.821, 0.695], [1.911, 3.859, 2.122], [1.892, 5.777, 3.461], [0.003, 5.798, 4.853], [-0.008, 3.847, 6.226], [1.913, 3.858, 7.686], [1.92, 5.804, 9.044], [0.003, 5.801, 10.453], [3.847, -0.008, 0.749], [5.768, 0.002, 2.098], [5.763, 1.876, 3.516], [3.857, 1.884, 4.88], [3.821, 0.02, 6.28], [5.769, 0.003, 7.658], [5.789, 1.903, 9.097], [3.859, 1.884, 10.485], [3.82, 3.85, 0.724], [5.769, 3.838, 2.155], [5.789, 5.804, 3.49], [3.838, 5.799, 4.852], [3.85, 3.819, 6.254], [5.771, 3.837, 7.715], [5.762, 5.778, 9.069], [3.838, 5.801, 10.454]]}}, "superlattice_before_relaxing": {"cell_A": [[7.682, 0.0, 0.0], [0.0, 7.682, 0.0], [0.0, 0.0, 33.817]], "symbols": ["Si", "Si", "Si", "Ge", "Ge", "Si", "Ge", "Ge", "Ge", "Ge", "Ge", "Si", "Ge", "Ge", "Ge", "Si", "Ge", "Si", "Ge", "Ge", "Ge", "Ge", "Ge", "Ge", "Si", "Ge", "Ge", "Ge", "Ge", "Ge", "Ge", "Si", "Si", "Si", "Si", "Ge", "Ge", "Ge", "Ge", "Si", "Ge", "Si", "Ge", "Ge", "Si", "Ge", "Ge", "Ge", "Si", "Si", "Ge", "Si", "Si", "Si", "Ge", "Si", "Ge", "Si", "Si", "Si", "Ge", "Ge", "Si", "Ge", "Si", "Si", "Si", "Si", "Si", "Ge", "Si", "Ge", "Ge", "Ge", "Si", "Ge", "Ge", "Ge", "Si", "Ge", "Si", "Si", "Ge", "Si", "Ge", "Si", "Si", "Si", "Si", "Si", "Si", "Si", "Ge", "Ge", "Si", "Ge"], "positions_A": [[0.006, 7.657, 0.741], [1.894, 0.012, 2.13], [1.919, 1.895, 3.512], [0.029, 1.912, 4.943], [0.029, 7.656, 6.401], [1.918, 7.669, 7.836], [1.916, 1.889, 9.237], [0.005, 1.88, 10.7], [0.009, 3.863, 0.689], [1.943, 3.827, 2.13], [1.894, 5.788, 3.547], [0.004, 5.77, 4.968], [0.004, 3.867, 6.366], [1.911, 3.853, 7.837], [1.92, 5.793, 9.287], [0.009, 5.797, 10.702], [3.837, 7.655, 0.746], [5.789, 7.67, 2.106], [5.762, 1.891, 3.513], [3.811, 1.905, 4.942], [3.81, 0.001, 6.424], [5.762, 7.673, 7.831], [5.766, 1.917, 9.26], [3.836, 1.935, 10.699], [3.831, 3.869, 0.696], [5.739, 3.854, 2.104], [5.789, 5.793, 3.551], [3.838, 5.776, 4.968], [3.838, 3.839, 6.391], [5.771, 3.851, 7.832], [5.762, 5.767, 9.312], [3.831, 5.751, 10.702], [0.006, 7.657, 12.122], [1.894, 0.012, 13.511], [1.919, 1.895, 14.893], [0.029, 1.912, 16.324], [0.009, 3.863, 12.07], [1.943, 3.827, 13.511], [1.894, 5.788, 14.928], [0.004, 5.77, 16.349], [3.837, 7.655, 12.127], [5.789, 7.67, 13.488], [5.762, 1.891, 14.895], [3.811, 1.905, 16.324], [3.831, 3.869, 12.077], [5.739, 3.854, 13.485], [5.789, 5.793, 14.932], [3.838, 5.776, 16.349], [7.675, 0.02, 17.795], [1.913, 7.666, 19.144], [1.921, 1.907, 20.56], [7.667, 1.884, 21.952], [0.021, 7.675, 23.326], [1.914, 7.664, 24.704], [1.891, 1.875, 26.143], [7.664, 1.884, 27.555], [0.02, 3.821, 17.767], [1.911, 3.859, 19.194], [1.892, 5.777, 20.533], [0.003, 5.798, 21.925], [7.674, 3.847, 23.298], [1.913, 3.858, 24.758], [1.92, 5.804, 26.116], [0.003, 5.801, 27.525], [3.847, 7.674, 17.821], [5.768, 0.002, 19.17], [5.763, 1.876, 20.588], [3.857, 1.884, 21.952], [3.821, 0.02, 23.352], [5.769, 0.003, 24.73], [5.789, 1.903, 26.169], [3.859, 1.884, 27.556], [3.82, 3.85, 17.796], [5.769, 3.838, 19.226], [5.789, 5.804, 20.562], [3.838, 5.799, 21.924], [3.85, 3.819, 23.326], [5.771, 3.837, 24.787], [5.762, 5.778, 26.141], [3.838, 5.801, 27.526], [7.675, 0.02, 28.958], [1.913, 7.666, 30.308], [1.921, 1.907, 31.724], [7.667, 1.884, 33.115], [0.02, 3.821, 28.931], [1.911, 3.859, 30.357], [1.892, 5.777, 31.697], [0.003, 5.798, 33.089], [3.847, 7.674, 28.984], [5.768, 0.002, 30.334], [5.763, 1.876, 31.752], [3.857, 1.884, 33.116], [3.82, 3.85, 28.959], [5.769, 3.838, 30.39], [5.789, 5.804, 31.725], [3.838, 5.799, 33.088]]}, "superlattice_after_relaxing": {"cell_A": [[7.682, 0.0, 0.0], [0.0, 7.682, 0.0], [0.0, 0.0, 33.817]], "symbols": ["Si", "Si", "Si", "Ge", "Ge", "Si", "Ge", "Ge", "Ge", "Ge", "Ge", "Si", "Ge", "Ge", "Ge", "Si", "Ge", "Si", "Ge", "Ge", "Ge", "Ge", "Ge", "Ge", "Si", "Ge", "Ge", "Ge", "Ge", "Ge", "Ge", "Si", "Si", "Si", "Si", "Ge", "Ge", "Ge", "Ge", "Si", "Ge", "Si", "Ge", "Ge", "Si", "Ge", "Ge", "Ge", "Si", "Si", "Ge", "Si", "Si", "Si", "Ge", "Si", "Ge", "Si", "Si", "Si", "Ge", "Ge", "Si", "Ge", "Si", "Si", "Si", "Si", "Si", "Ge", "Si", "Ge", "Ge", "Ge", "Si", "Ge", "Ge", "Ge", "Si", "Ge", "Si", "Si", "Ge", "Si", "Ge", "Si", "Si", "Si", "Si", "Si", "Si", "Si", "Ge", "Ge", "Si", "Ge"], "positions_A": [[0.008, 7.686, 0.709], [1.888, 0.026, 2.116], [1.913, 1.899, 3.507], [0.03, 1.913, 4.945], [0.031, 7.65, 6.395], [1.92, 7.665, 7.834], [1.917, 1.888, 9.235], [0.007, 1.881, 10.706], [-0.001, 3.841, 0.644], [1.937, 3.812, 2.095], [1.892, 5.783, 3.513], [0.007, 5.768, 4.95], [0.004, 3.871, 6.361], [1.913, 3.854, 7.834], [1.921, 5.792, 9.29], [0.01, 5.794, 10.71], [3.835, 7.702, 0.741], [5.795, 7.676, 2.089], [5.768, 1.889, 3.509], [3.811, 1.903, 4.933], [3.809, -0.004, 6.415], [5.761, 7.67, 7.829], [5.766, 1.917, 9.261], [3.835, 1.935, 10.705], [3.842, 3.825, 0.676], [5.745, 3.848, 2.089], [5.792, 5.794, 3.529], [3.836, 5.774, 4.946], [3.838, 3.841, 6.381], [5.77, 3.852, 7.829], [5.761, 5.764, 9.317], [3.831, 5.748, 10.709], [0.004, 7.656, 12.128], [1.894, 0.009, 13.516], [1.923, 1.882, 14.907], [0.03, 1.889, 16.336], [0.014, 3.863, 12.087], [1.945, 3.83, 13.541], [1.894, 5.801, 14.958], [-0.003, 5.789, 16.38], [3.838, 7.652, 12.134], [5.789, 7.669, 13.499], [5.758, 1.889, 14.909], [3.81, 1.875, 16.35], [3.827, 3.869, 12.091], [5.737, 3.854, 13.499], [5.79, 5.793, 14.948], [3.846, 5.804, 16.381], [7.682, -0.015, 17.769], [1.91, 7.659, 19.137], [1.914, 1.906, 20.549], [7.667, 1.884, 21.949], [0.019, 7.673, 23.321], [1.914, 7.664, 24.699], [1.889, 1.873, 26.145], [7.663, 1.882, 27.561], [0.023, 3.855, 17.757], [1.913, 3.862, 19.187], [1.896, 5.776, 20.532], [-0.001, 5.798, 21.913], [7.672, 3.85, 23.293], [1.913, 3.86, 24.756], [1.92, 5.807, 26.116], [0.003, 5.807, 27.53], [3.841, 7.686, 17.812], [5.773, 0.01, 19.15], [5.769, 1.873, 20.581], [3.857, 1.882, 21.94], [3.822, 0.023, 23.347], [5.768, 0.005, 24.728], [5.789, 1.903, 26.173], [3.859, 1.885, 27.563], [3.817, 3.835, 17.779], [5.768, 3.829, 19.213], [5.785, 5.806, 20.541], [3.842, 5.802, 21.919], [3.852, 3.818, 23.32], [5.771, 3.837, 24.788], [5.762, 5.781, 26.144], [3.837, 5.803, 27.53], [7.673, 0.023, 28.974], [1.918, 7.67, 30.319], [1.924, 1.91, 31.74], [7.661, 1.879, 33.121], [0.021, 3.822, 28.932], [1.905, 3.86, 30.367], [1.889, 5.779, 31.705], [0.012, 5.807, 33.112], [3.848, 7.675, 28.992], [5.763, 0.001, 30.352], [5.759, 1.883, 31.76], [3.863, 1.927, 33.136], [3.818, 3.854, 28.971], [5.775, 3.844, 30.396], [5.792, 5.802, 31.748], [3.829, 5.756, 33.101]]}, "run_times": ["r²SCAN+rVV10 relaxation of a strained layer in VASP, 2 runs (32 atoms): 798 to 1,922 s each on 16 vCPUs (AMD EPYC).", "r²SCAN and HSE06 levels of a strained layer in VASP, 2 runs (32 atoms): 1,231 to 4,224 s each on 16 vCPUs (AMD EPYC).", "r²SCAN levels of a strained layer, without and with spin–orbit coupling, in VASP, 2 runs (32 atoms): 756 to 1,069 s each on 16 vCPUs (AMD EPYC, Intel Xeon).", "r²SCAN relaxation of the superlattice in VASP (96 atoms): 1,773 s on 60 vCPUs (AMD EPYC)."]}